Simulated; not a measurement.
{"formula": "LaScTe2", "space_group": "R-3m", "property": "electric field gradients and quadrupole couplings", "method": {"name": "r²SCAN+rVV10", "program": "dft", "known_error": "In our tests on 74 crystals, 83 quadrupole couplings of various elements lay typically 10% from the measured ones, and within 25% four times in five, though small ones can be far off."}, "notes": ["The gradients are for atoms at rest. Vzz is the tensor's principal value of largest size. A coupling is the size of eQVzz/h, for the isotope's tabulated quadrupole moment Q (Stone, IAEA, INDC(NDS)-0833, 2021).", "Spin–orbit coupling is left out, which can move the gradients at and beside Te. In our tests it moved some heavy elements' by next to nothing, and Bi's in Bi₂Se₃ by over half."], "caution": "Some of these results are doubtful; see the notes after them.", "structure": {"cell": {"a": 4.305, "c": 21.82}, "sites": [["La", "3a", 0, 0, 0], ["Sc", "3b", 0, 0, 0.5], ["Te", "6c", 0, 0, 0.2395]], "relaxed_in": "r²SCAN+rVV10", "starting_structure": "a calculated one from the Alexandria database"}, "values": {"sites": {"La": {"Vzz_1e21_V_per_m2": -0.85, "asymmetry": 0.0, "isotope": "139La", "quadrupole_coupling_size_MHz": 4.24, "highest_NQR_line_MHz": 0.909}, "Sc": {"Vzz_1e21_V_per_m2": -0.22, "asymmetry": 0.0, "Vzz_axis": "along c", "isotope": "45Sc", "quadrupole_coupling_size_MHz": 1.18, "highest_NQR_line_MHz": 0.253}, "Te": {"Vzz_1e21_V_per_m2": -0.07, "asymmetry": 0.0}}}, "ground_state": {"method": "r²SCAN+rVV10", "program": "dft", "energy_above_hull_meV_per_atom": 50, "magnetic_order": "none"}, "notes_on_the_results": {"notes": ["At La and Te, a coarser mesh of k-points may change the gradient by up to a quarter, or by 0.04 × 10²¹ V/m² where it is small."]}, "run_times": {"this_property": ["r²SCAN+rVV10 single point with electric field gradients, 2 runs (4 atoms): 6 s (4,000 k-points) and 9 s (8,788 k-points) on 16 vCPUs (AMD EPYC)."]}}